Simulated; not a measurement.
{"formula": "SrPdAuZn", "space_group": "R3m", "property": "orbital make-up of the electronic states", "method": {"name": "r²SCAN, with Löwdin's projections of the states", "program": "our DFT code", "known_error": "In our tests on 61 crystals, our DFT code and VASP agreed within 0.05 eV on a centre and 1 point on a share nine times in ten, but another choice of orbitals often changes a share by 10 to 60% of itself, and typically moves a centre by 0.1 eV, or by 0.3 for an early metal's d and 0.7 for a metal's p."}, "notes": ["Our DFT code projects the states on free atoms' orbitals, made orthogonal by Löwdin's method, and our own script averages over energy, so counts and shares are approximate.", "A shell's centre is the mean energy of the middle 80% of its filled states, over all its element's atoms, and its marks are the means around their 10% and 90% points. Its count includes its share of the bonds, so a formally empty shell has one too.", "In our tests against measurement (in arXiv:1505.05245 and arXiv:2007.11150), r²SCAN put the d states of Zn and Cd 1.6 to 3.2 eV too high.", "Energies are from the Fermi level, and states are counted down to −12 eV, or −17 for Zn 3d. A shell may have gaps between its marks, so its centre is a mean and needn't be a level. Weight in a distant band can pull a mark far out, and the centre too.", "Densities of states are of both spins, and are converged to about 5%, except beside narrow peaks and in dips. Those at the Fermi level are averaged over about 0.1 eV, so beside a steep edge they take in its tail.", "The empty d shell of Sr is projected on for the shares, and not for the counts.", "The d shell of Sr is wide enough to take in part of the neighbours' states, so its weight at the Fermi level can be too high.", "These states are calculated without spin–orbit coupling, which would split Au 5d."], "caution": "Some of these results are doubtful; see the notes after them.", "structure": {"cell": {"a": 4.45, "c": 15.83}, "sites": [["Sr", "3a", 0, 0, 0], ["Pd", "3a", 0, 0, 0.1996], ["Au", "3a", 0, 0, 0.7974], ["Zn", "3a", 0, 0, 0.5087]], "relaxed_in": "r²SCAN", "starting_structure": "a calculated one from the Alexandria database"}, "values": {"filled_shells": {"Pd 4d": {"electrons_per_atom": 9.7, "centre_eV": -2.74, "lower_mark_eV": -4.8, "upper_mark_eV": -1.9}, "Au 5d": {"electrons_per_atom": 9.8, "centre_eV": -4.78, "lower_mark_eV": -5.8, "upper_mark_eV": -3.0}, "Zn 3d": {"electrons_per_atom": 10.0, "centre_eV": -7.4, "lower_mark_eV": -7.6, "upper_mark_eV": -6.6}}, "states_at_the_fermi_level_per_eV_per_atom": 0.32, "mean_states_per_eV_per_atom_in_ranges_from_the_fermi_level": {"−1.5 to 0 eV": 0.36, "−0.3 to 0 eV": 0.34, "0 to 0.3 eV": 0.3, "0 to 1.5 eV": 0.42}, "shares_at_the_fermi_level_percent": {"Sr 4d": 29, "Pd 4d": 11, "Au 5d": 4, "Zn 3d": 1, "the rest": 55}, "states_at_the_fermi_level_per_eV_per_atom_of_its_element": {"Sr 4d": 0.37, "Pd 4d": 0.14, "Au 5d": 0.053, "Zn 3d": 0.008}}, "ground_state": {"method": "r²SCAN", "program": "our DFT code", "energy_above_hull_meV_per_atom": 83, "magnetic_order": "none"}, "notes_on_the_results": {"notes": ["Within 1.5 eV of the Fermi level the density of states, per eV and atom and averaged over about 0.1 eV, is highest (0.55) at +1.15 eV. Within 1.5 eV of the Fermi level it is lowest (0.30) at +0.15 eV.", "The rest of the states lies in shells that aren't named, such as most elements' outer s, or in no orbital, as between the atoms. At the Fermi level it is so large that the named shells are a poor description. Most metals' empty p shells aren't projected on, so their neighbours' counts and shares take in part of that weight."]}, "run_times": {"this_property": ["Our DFT code, r²SCAN single point with density of states, 2 runs (4 atoms, 10×10×10 k-mesh, 18×18×18 k-mesh for the density of states): 13 to 31 s each on 16 vCPUs.", "Of these, the runs added for the analysis of the shells (methods run: r²SCAN) used 8.3 vCPU-minutes.", "Of these, the runs added for the analysis of the Fermi level (methods run: r²SCAN) used 3.5 vCPU-minutes.", "A calculation may also rest on runs that weren't added for it."]}}